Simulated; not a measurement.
{"formula": "Pr2CoPtO6", "space_group": "P2_1/c", "property": "refractive index and optical absorption", "method": {"name": "r²SCAN+U by independent particles, moved to HSE06's gap, without excitons, local fields, phonons or spin–orbit coupling", "program": "our DFT code", "known_error": "We have no test on magnets or with 4f electrons held in the core, and in our tests on 54 other crystals with direct gaps over 1.2 eV, it missed the refractive index measured below the gap by 3% on average."}, "notes": ["In a magnet one shift for all transitions is crude, and those within an ion's own shell, which colour many such crystals, are missing. If p, d or f levels of Pt form a band edge, spin–orbit coupling mixes them, which can brighten a weak or forbidden transition, though not one that parity forbids, and can shrink the spread between polarisations. The 4f electrons of Pr are held in the core, so every transition from or to them is missing, and the real crystal can absorb light below these onsets.", "The onsets share the error of HSE06's gap. In our tests on 44 magnetic insulators of 3d metals, HSE06 missed the measured gap, mostly an edge of absorption, by 0.7 eV on average, and was usually too wide.", "The remaining notes are on the crystal's structure and ground state.", "Pr is calculated as trivalent, with its 4f electrons held in the core, so their moment and levels are left out. Its PAW file is pslibrary's, regenerated with an added f projector that was set by agreement with VASP.", "Pr's filled 4f level can really lie above the anions' bands, and narrow the gap greatly.", "VASP's runs for spin–orbit coupling didn't start from the ground state's filling of the orbitals, and with a U they may have ended in others.", "In our tests on oxides, the gap in r²SCAN with a U missed measured ones by 0.5 eV on average, and was about as often too wide as too narrow.", "The ground state's values with spin–orbit coupling are our DFT code's without it, plus the changes that VASP finds in r²SCAN+U, since our DFT code can't add it with our PAW files that hold 4f electrons in the core.", "r²SCAN+U can choose the wrong magnetic order, or give one to a crystal that really has none."], "values": {"refractive_index_at_long_wavelengths": 2.33, "electronic_permittivity": 5.41, "refractive_index_at_589_nm": 2.42, "refractive_index_at_589_nm_by_polarisation": {"nearly perpendicular to the bc plane": 2.4, "at 3° from c": 2.42, "along b": 2.45}, "birefringence_at_long_wavelengths": 0.035, "birefringence_at_589_nm": 0.041, "abbe_number": 17, "onset_of_direct_absorption_at_1_per_μm_eV": 3.64, "onset_above_band_gap_eV": 0.35, "onset_of_direct_absorption_at_10_per_μm_eV": 3.84, "direct_absorption_at_589_nm_per_μm": 0, "efficiency_of_an_ideal_solar_cell_0.5_μm_thick_by_direct_absorption_percent": 0.8}, "structure": {"cell": {"a": 5.492, "b": 5.784, "c": 9.585, "beta": 124.94}, "sites": [["Pr", "4e", 0.2671, 0.0617, 0.7501], ["Co", "2a", 0, 0, 0], ["Pt", "2d", 0.5, 0, 0.5], ["O", "4e", 0.1574, 0.0275, 0.2515], ["O", "4e", 0.2492, 0.6983, 0.0478], ["O", "4e", 0.3561, 0.2073, 0.0502]], "relaxed_in": "r²SCAN+U (U = 2.3 eV on Co)", "starting_structure": "a calculated one from the Open Quantum Materials Database"}, "ground_state": {"method": "r²SCAN+U", "program": "our DFT code", "energy_above_hull_meV_per_atom": 0, "magnetic_order_without_4f_moments": "antiferromagnetic"}, "notes_on_the_results": {"notes": ["Every transition is moved up by 1.10 eV, which makes the least direct gap 3.42 eV, as in HSE06. The band gap in HSE06 is 3.29 eV, and without phonons nothing is absorbed between the two.", "The transition across r²SCAN+U's least direct gap is forbidden or nearly so: its Kane energy 2|p|²/m is under 0.01 eV. The first transition at that point whose mean Kane energy is 1 eV or more lies 0.82 eV higher.", "Some polarisation reaches 1 per μm at 3.59 eV, and at 3.71 eV all of them do, a spread of 0.12 eV. The first polarisation lies along b and the last perpendicular to the ab plane, 90° apart.", "Up to 10 eV, the mean ε₂, smoothed, has peaks of 4.6 at 4.2 eV, 4.7 at 5.0 eV and 6.5 at 8.5 eV."]}, "run_times": {"this_property": ["Our DFT code, HSE06 single point with band energies (40 atoms, 18 k-points, bands at 6 k-points, spin-polarised): 26 min on 32 vCPUs (AMD EPYC).", "Our DFT code, r²SCAN+U single point with independent-particle optics, 2 runs (40 atoms, 80 k-points, spin-polarised): 2.4 min (1 k-point for the optics, 135 empty bands) and 82 min (191 empty bands) on 16 vCPUs (AMD EPYC).", "Together these used 36 vCPU-hours."]}}